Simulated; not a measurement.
{"formula": "SrMg2V2O8", "space_group": "I4_1cd", "property": "band gap", "method": {"name": "HSE06, without phonons or spin–orbit coupling, but for the values that name the coupling", "program": "dft"}, "notes": ["Coordinates of k are in the reciprocal axes of the conventional cell."], "structure": {"cell": {"a": 12.23, "c": 8.446}, "sites": [["Sr", "8a", 0, 0, 0], ["Mg", "16b", 0.1662, 0.1688, 0.2825], ["V", "16b", 0.0807, 0.2604, 0.9129], ["O", "16b", 0.001, 0.1723, 0.3165], ["O", "16b", 0.0024, 0.3538, 0.5032], ["O", "16b", 0.157, 0.1821, 0.043], ["O", "16b", 0.16, 0.3305, 0.7763]], "relaxed_in": "r²SCAN", "starting_structure": "a calculated one from the Materials Cloud three-dimensional crystals database, as copied in the data set Massive Atomic Diversity"}, "values": {"band_gap_eV": 5.22, "gap_type": "indirect", "valence_top_at": "zone-boundary point k = (0.5, 0.5, 0)", "conduction_bottom_at": "Γ", "least_direct_gap_eV": 5.29, "least_direct_gap_at": "zone-boundary point k = (0.5, 0.5, 0)", "band_gap_with_spin_orbit_eV": 5.22}, "ground_state": {"method": "r²SCAN", "program": "dft", "energy_above_hull_meV_per_atom": 0, "band_gap_eV": 3.99, "magnetic_order": "none"}, "notes_on_the_results": {"notes": ["Spin–orbit coupling doesn't change the gap in r²SCAN on this structure, and so is taken not to change HSE06's."], "on_the_method": {"known_error": "In our tests on 35 oxides of early transition metals to which it gave over 4 eV, HSE06's gap was always wider than the measured one, mostly an edge of absorption, by 1.0 eV on average."}}, "run_times": {"this_property": ["HSE06 single point with band energies (52 atoms, 3×3×3 k-mesh, bands at 5 k-points): 1.8 min on 32 vCPUs (AMD EPYC).", "r²SCAN+SOC single point with band energies (52 atoms, 3×3×3 k-mesh, with a search for the band edges over many further k-points): 3.6 min on 16 vCPUs (AMD EPYC).", "Together these used 1.9 vCPU-hours.", "Of these, the runs added for a study of the band edges with spin–orbit coupling (methods run: r²SCAN+SOC) used 57 vCPU-minutes.", "A calculation may also rest on runs that weren't added for it."]}}